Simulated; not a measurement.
{"material": "amorphous SiO₂/largely crystalline HfO₂ with an oxide layer of 50% Ce and 50% Cs, at 3.6×10¹⁴ cations/cm²", "family": "thinner and thicker dipole layers between amorphous silica and largely crystalline hafnia", "design": {"dopant": "Ce", "codopant": "Cs", "share": 50, "cations": 4}, "added_cations_1e14_per_cm2": {"Ce": 1.81, "Cs": 1.81}, "method": "Learned potentials made this structure. NEP89 quenched the two films, and PET-MAD relaxed them, and then, with every mass set to 25 u, melted the middle of the stack at 5000 K, held it at 3200 K for 4.5 ps, cooled it to 1400 K in 9 ps and then to 100 K, and relaxed it. r²SCAN at 500 eV (PAW, Γ point, dipole correction) then relaxed it for up to 12 steps, towards 0.12 eV/Å. Atoms tagged 0 stayed where the potentials put them, and those tagged 2 moved as one body. The undoped stacks' and crystalline oxides' values were calculated beforehand in the DFT code, with the same PAW files. A threshold shift is the vacuum step of a blank, which is the same stack with a layer of HfO₂, less this stack's. The blank's layer has as many cations as this one. What HSE06 adds to the blank is taken from a blank with eight. No cell was tested for whether bonds still join the silica to the hafnia.", "check_against_measurements": "At this dose the method failed its check. With La, Al and Y, mean shifts from the blank were 0.165 V off, where predicting no shift gives 0.166, though the three came out in the measured order. From the stack with no layer, which wasn't the check's zero, they were 0.05 V off. The measured values were interpolated or scaled from other doses, and the other elements and quantities are unchecked at this one. No measured shift was compared for Ce. No measured shift was compared for Cs.", "limits": "There is no silicon channel, gate metal or fixed charge, and the layer was put at the interface by hand. The potentials have no explicit long-range electrostatics. PET-MAD's energies favour large dipoles more than r²SCAN's do, so it probably exaggerates differences between layers. The slab's free faces can set its gap. The melt's height is fixed by an assumed volume for each oxide, which the added thickness mostly repeats.", "note": "This is one small glass. Its step scatters from glass to glass by 0.6 to 1.2 V, depending on the layer, so only the mean of many is a prediction. A state's shares are as the DFT code divides it among the atoms, and another division would give other shares.", "zero_of_the_shifts": "The blank only adds HfO₂ to HfO₂, which should shift nothing, yet its vacuum step lies 0.21 ± 0.05 V from that of the stack with no layer, for an unknown cause. So the zero of these shifts is unsure by about that much, and those from the blank were mostly more negative than the measured ones.", "threshold_shift_of_all_cells_V": {"mean": -0.886, "standard_error": 0.075, "cells": 119, "mean_from_the_stack_with_no_layer": -0.658}, "r2SCAN": {"vacuum_step_hafnia_less_silica_eV": 0.073, "slab_gap_eV": 2.302, "highest_filled_state_shares": {"Si": 0.0, "O": 0.96, "Hf": 0.04, "Cs": 0.0, "Ce": 0.0}, "lowest_empty_state_shares": {"Si": 0.0, "O": 0.04, "Hf": 0.0, "Cs": 0.0, "Ce": 0.96}, "threshold_shift_V": -1.675, "largest_force_left_eV_per_angstrom": 0.057, "dopants": {"Ce": {"effective_coordination_number": 5.67, "oxygen_bond_angstrom": 2.241, "share_of_its_oxygens_on_Si": 0.23, "share_of_its_oxygens_on_Hf": 0.77}, "Cs": {"effective_coordination_number": 8.48, "oxygen_bond_angstrom": 3.297, "share_of_its_oxygens_on_Si": 0.5, "share_of_its_oxygens_on_Hf": 0.56}}, "Si_O_Si_bridges": 45, "oxygens_on_one_Si": 5, "O_O_bonds": 0}, "structure_from_the_learned_potentials": {"cell_angstrom": [10.5, 10.5, 28.0], "elements": "Si Si O O Si O O Si O Si Si Si O O O O Si Si O O O O Si O O O O O Si O Si O O O O O Si O Si O Si O O O O O O O O O Si O Si Si Si Si O Si O O O O O Si Si O O O O O O Si O O O O O O Hf O O O O O Hf O O Hf O Hf O O Hf O O O Hf Hf O Hf Hf O O Hf O O O O Hf Hf O Hf Hf Hf O O O O Hf O O O O O O O Hf O Hf Hf O O Hf O O O O Hf Hf Hf O Hf O O Cs Ce Ce O Cs O O O O", "tags": "100111101110010111010010101001011010100111000111111010001110000100111010112212212112222221111121121222211212222121211112221111112122212121211122111111111", "positions_angstrom": [[8.962, 4.096, 13.575], [10.06, 7.42, 6.136], [2.42, 7.739, 7.274], [3.716, 8.039, 9.562], [0.873, 0.74, 11.822], [0.681, 3.46, 9.288], [6.391, 5.318, 10.209], [6.4, 3.985, 6.682], [5.734, 10.227, 10.593], [3.769, 2.792, 12.34], [8.596, 2.308, 11.262], [7.18, 6.887, 5.829], [9.618, 8.591, 7.187], [4.322, 1.302, 12.033], [2.889, 2.609, 8.198], [0.682, 9.131, 9.42], [0.929, 3.502, 10.87], [7.679, 4.71, 9.422], [6.654, 5.325, 5.739], [0.402, 4.959, 11.272], [2.307, 5.9, 5.478], [6.117, 7.909, 5.099], [4.956, 5.091, 10.906], [0.992, 3.598, 6.672], [4.05, 4.435, 9.782], [8.722, 7.001, 5.27], [9.87, 7.452, 11.279], [6.251, 1.048, 8.246], [8.091, 9.01, 7.552], [4.958, 3.908, 12.002], [3.432, 8.661, 8.124], [1.808, 0.662, 10.475], [4.54, 8.578, 16.146], [0.709, 1.144, 8.119], [8.268, 3.413, 10.174], [4.889, 4.062, 7.251], [9.55, 5.876, 11.194], [2.571, 5.163, 7.953], [4.986, 8.916, 5.724], [1.86, 7.735, 11.39], [1.476, 0.011, 9.006], [0.083, 9.821, 11.846], [0.806, 8.001, 5.231], [0.138, 6.085, 6.896], [6.625, 2.439, 6.101], [8.262, 2.806, 12.746], [7.923, 1.001, 10.638], [8.72, 5.383, 12.505], [1.399, 1.111, 13.228], [8.844, 5.787, 9.728], [3.468, 7.829, 11.129], [2.778, 10.134, 8.117], [0.506, 8.53, 10.934], [1.266, 2.675, 8.007], [3.678, 4.028, 8.318], [6.469, 0.862, 6.621], [4.295, 6.461, 11.523], [4.996, 10.313, 12.07], [10.342, 2.131, 11.305], [7.447, 4.266, 7.881], [7.717, 10.283, 6.565], [4.834, 8.659, 7.33], [3.55, 8.438, 5.037], [6.88, 0.248, 9.598], [1.484, 5.181, 6.727], [7.299, 7.582, 7.315], [2.375, 3.141, 11.443], [7.788, 9.513, 9.051], [7.311, 0.597, 15.432], [5.354, 0.035, 5.696], [3.874, 9.124, 11.972], [2.321, 7.546, 5.659], [9.929, 0.91, 18.86], [0.018, 3.801, 13.776], [3.645, 4.425, 22.912], [6.09, 7.919, 22.96], [4.704, 8.073, 18.988], [6.41, 6.167, 21.147], [7.527, 0.919, 21.427], [4.224, 3.018, 17.848], [3.689, 6.164, 20.951], [7.176, 2.945, 17.451], [1.914, 7.927, 19.351], [8.944, 9.667, 20.951], [7.527, 4.418, 21.433], [8.898, 7.92, 22.908], [3.644, 0.92, 22.902], [2.278, 7.916, 21.429], [6.085, 0.915, 22.952], [2.885, 4.531, 17.511], [4.356, 5.929, 17.668], [1.878, 0.948, 19.337], [0.54, 9.631, 18.789], [9.697, 6.25, 17.014], [8.891, 0.921, 22.904], [2.126, 9.646, 17.467], [3.267, 7.906, 17.603], [10.192, 6.167, 22.536], [7.19, 6.018, 17.46], [2.278, 4.418, 21.434], [4.943, 9.665, 22.531], [6.409, 2.669, 21.145], [1.164, 9.668, 21.149], [8.587, 4.456, 16.998], [2.37, 4.523, 15.645], [6.089, 4.414, 22.963], [1.835, 6.434, 17.345], [8.937, 2.672, 20.951], [4.941, 6.166, 22.539], [2.275, 0.919, 21.432], [3.688, 2.675, 20.953], [0.442, 6.234, 18.816], [7.53, 7.917, 21.433], [5.879, 2.569, 18.882], [1.159, 6.167, 21.142], [7.131, 0.924, 19.337], [7.639, 8.011, 15.45], [1.706, 2.698, 17.428], [0.33, 2.705, 18.882], [8.896, 4.425, 22.909], [3.691, 9.665, 20.947], [1.158, 2.668, 21.142], [1.81, 4.494, 19.287], [9.718, 9.505, 17.093], [3.454, 3.086, 13.842], [9.902, 7.922, 18.983], [3.021, 1.099, 17.607], [7.239, 7.872, 19.304], [10.19, 9.667, 22.538], [5.888, 6.265, 18.939], [0.84, 7.915, 22.959], [0.834, 0.919, 22.961], [4.94, 2.668, 22.538], [9.766, 4.451, 18.806], [0.838, 4.415, 22.959], [6.386, 4.413, 19.492], [3.647, 7.918, 22.901], [5.939, 9.655, 19.067], [10.189, 2.668, 22.536], [8.411, 7.852, 17.384], [6.956, 9.501, 17.394], [6.252, 9.376, 15.311], [6.414, 9.666, 21.139], [8.937, 6.169, 20.951], [5.379, 5.476, 14.725], [1.619, 2.652, 14.927], [8.436, 0.915, 17.097], [9.758, 2.731, 16.89], [0.608, 7.239, 14.571], [5.833, 9.923, 13.374], [8.249, 4.422, 14.98], [2.861, 1.137, 15.679], [4.789, 0.626, 18.419]]}, "structure_after_r2SCAN": {"cell_angstrom": [10.5, 10.5, 28.0], "elements": "Si Si O O Si O O Si O Si Si Si O O O O Si Si O O O O Si O O O O O Si O Si O O O O O Si O Si O Si O O O O O O O O O Si O Si Si Si Si O Si O O O O O Si Si O O O O O O Si O O O O O O Hf O O O O O Hf O O Hf O Hf O O Hf O O O Hf Hf O Hf Hf O O Hf O O O O Hf Hf O Hf Hf Hf O O O O Hf O O O O O O O Hf O Hf Hf O O Hf O O O O Hf Hf Hf O Hf O O Cs Ce Ce O Cs O O O O", "tags": "100111101110010111010010101001011010100111000111111010001110000100111010112212212112222221111121121222211212222121211112221111112122212121211122111111111", "positions_angstrom": [[8.86, 4.221, 13.569], [10.06, 7.42, 6.136], [2.42, 7.739, 7.274], [3.709, 8.026, 9.55], [0.894, 0.805, 11.835], [0.682, 3.473, 9.277], [6.391, 5.348, 10.187], [6.4, 3.985, 6.682], [5.708, 10.297, 10.58], [3.737, 2.872, 12.347], [8.577, 2.362, 11.282], [7.18, 6.887, 5.829], [9.618, 8.591, 7.187], [4.244, 1.375, 11.996], [2.889, 2.609, 8.198], [0.692, 9.161, 9.442], [0.899, 3.554, 10.866], [7.684, 4.746, 9.415], [6.654, 5.325, 5.739], [0.36, 5.015, 11.228], [2.307, 5.9, 5.478], [6.117, 7.909, 5.099], [4.962, 5.12, 10.898], [0.992, 3.598, 6.672], [4.064, 4.462, 9.764], [8.722, 7.001, 5.27], [9.851, 7.514, 11.267], [6.251, 1.048, 8.246], [8.091, 9.01, 7.552], [4.968, 3.938, 11.982], [3.432, 8.661, 8.124], [1.806, 0.726, 10.467], [4.314, 8.881, 16.17], [0.709, 1.144, 8.119], [8.288, 3.464, 10.175], [4.889, 4.062, 7.251], [9.517, 5.941, 11.162], [2.571, 5.163, 7.953], [4.986, 8.916, 5.724], [1.859, 7.739, 11.389], [1.486, 0.032, 9.021], [0.143, 9.863, 11.881], [0.806, 8.001, 5.231], [0.138, 6.085, 6.896], [6.625, 2.439, 6.101], [8.209, 2.884, 12.751], [7.922, 1.05, 10.632], [8.641, 5.459, 12.439], [1.418, 1.264, 13.209], [8.832, 5.848, 9.681], [3.464, 7.853, 11.125], [2.778, 10.134, 8.117], [0.518, 8.566, 10.961], [1.266, 2.675, 8.007], [3.678, 4.028, 8.318], [6.469, 0.862, 6.621], [4.298, 6.491, 11.51], [4.94, 10.4, 12.042], [10.321, 2.181, 11.306], [7.447, 4.266, 7.881], [7.717, 10.283, 6.565], [4.834, 8.659, 7.33], [3.55, 8.438, 5.037], [6.884, 0.272, 9.609], [1.484, 5.181, 6.727], [7.299, 7.582, 7.315], [2.354, 3.238, 11.433], [7.783, 9.53, 9.047], [7.035, 0.93, 15.47], [5.354, 0.035, 5.696], [3.85, 9.18, 11.922], [2.321, 7.546, 5.659], [9.683, 1.259, 18.889], [-0.084, 3.935, 13.754], [3.369, 4.791, 22.938], [5.814, 8.285, 22.986], [4.451, 8.442, 19.001], [6.134, 6.533, 21.174], [7.251, 1.285, 21.453], [3.976, 3.375, 17.9], [3.413, 6.53, 20.977], [6.923, 3.316, 17.467], [1.657, 8.258, 19.364], [8.668, 10.033, 20.977], [7.251, 4.784, 21.46], [8.622, 8.285, 22.934], [3.368, 1.286, 22.929], [2.002, 8.282, 21.455], [5.809, 1.281, 22.978], [2.642, 4.874, 17.506], [4.104, 6.268, 17.714], [1.614, 1.333, 19.364], [0.285, 9.98, 18.811], [9.461, 6.591, 17.037], [8.615, 1.287, 22.93], [1.902, 10.006, 17.527], [3.024, 8.243, 17.62], [9.916, 6.533, 22.562], [6.952, 6.358, 17.484], [2.002, 4.784, 21.46], [4.667, 10.031, 22.557], [6.133, 3.035, 21.171], [0.888, 10.034, 21.175], [8.361, 4.788, 17.029], [2.292, 4.82, 15.596], [5.813, 4.78, 22.989], [1.588, 6.759, 17.342], [8.661, 3.038, 20.977], [4.665, 6.532, 22.565], [1.999, 1.285, 21.458], [3.412, 3.041, 20.979], [0.204, 6.581, 18.843], [7.254, 8.283, 21.459], [5.643, 2.935, 18.915], [0.883, 6.532, 21.168], [6.895, 1.283, 19.349], [7.457, 8.336, 15.481], [1.469, 3.034, 17.386], [0.09, 3.051, 18.875], [8.62, 4.791, 22.935], [3.415, 10.031, 20.973], [0.882, 3.034, 21.168], [1.546, 4.836, 19.29], [9.482, 9.85, 17.139], [3.434, 3.23, 13.836], [9.65, 8.262, 19.026], [2.806, 1.456, 17.684], [6.986, 8.231, 19.331], [9.914, 10.032, 22.564], [5.646, 6.624, 18.956], [0.564, 8.281, 22.985], [0.558, 1.285, 22.987], [4.664, 3.034, 22.564], [9.498, 4.804, 18.832], [0.562, 4.781, 22.985], [6.133, 4.779, 19.518], [3.371, 8.284, 22.928], [5.701, 10.005, 19.099], [9.913, 3.034, 22.562], [8.181, 8.195, 17.425], [6.712, 9.826, 17.416], [6.052, 9.666, 15.351], [6.138, 10.032, 21.166], [8.661, 6.535, 20.977], [5.214, 5.611, 14.788], [1.572, 2.892, 14.913], [8.167, 1.258, 17.142], [9.503, 3.074, 16.958], [0.381, 7.272, 14.58], [5.757, 10.062, 13.357], [8.14, 4.64, 14.946], [2.779, 1.411, 15.75], [4.563, 0.996, 18.486]]}, "run_times": ["melt and quench of 2 cells with the learned potential PET-MAD, 64 runs (153 atoms): 3,071 to 5,132 s each on 4 vCPUs (AMD EPYC, Intel Xeon).", "r²SCAN relaxation, 125 runs (153 atoms): 310 to 4,930 s each on 16 vCPUs (AMD EPYC, Intel Xeon).", "HSE06 single point, 4 runs (153 atoms): 398 to 984 s each on 16 vCPUs (AMD EPYC, Intel Xeon).", "r²SCAN relaxation, with no result as it passed its time limit: 21,604 s on 16 vCPUs (AMD EPYC)."]}